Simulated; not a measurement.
{"material": "amorphous Al oxynitride with 50% N", "nominal_atomic_percent": {"Al": 45.45, "N": 27.27, "O": 27.27}, "how_its_cells_were_made": "The learned potential PET-MAD-S 1.6 cooled 6 melts of about 99 atoms (starting temperature 3400 to 3700 K) at 74 to 82 K/ps, with its pressure corrected to DFT's, to 45% of their starting temperature, and then to 300 K in a few ps. VASP, in r²SCAN+rVV10 without spin, then relaxed each glass's atoms and volume at 0 K. Springs kept the hot anions from pairing. So fast a quench leaves more disorder than a real glass has, and the composition may really crystallise or unmix.", "cell": "Number 6 of 6. One cell's values scatter about the glass's.", "atoms_in_the_cell": {"Al": 45, "N": 27, "O": 27}, "structure": {"method": "A learned potential's quench, last relaxed in r²SCAN+rVV10 by our DFT code.", "cubic_cell_side_angstrom": 10.218, "positions_angstrom": {"Al": [[7.05, 4.93, 2.94], [1.53, 8.22, 0.92], [2.42, 5.74, 7.87], [2.31, 2.81, 2.18], [4.61, 3.31, 4.03], [8.81, 1.26, 2.75], [3.25, 3.02, 9.58], [6.77, 7.17, 6.51], [1.95, 6.31, 3.32], [4.13, 5.96, 5.78], [6.28, 6.67, 0.6], [9.47, 3.45, 7.72], [6.46, 2.43, 8.84], [3.15, 8.55, 3.71], [5.83, 0.1, 3.75], [6.95, 4.4, 5.91], [7.68, 8.42, 9.28], [1.53, 4.06, 5.25], [4.34, 8.09, 8.72], [5.73, 7.57, 3.55], [9.32, 6.62, 4.55], [4.58, 4.79, 1.57], [6.05, 10.01, 7.25], [2.93, 1.42, 4.53], [8.05, 9.46, 5.05], [7.93, 5.35, 8.7], [7.19, 0.66, 0.57], [9.14, 6.24, 1.22], [10.09, 6.92, 8.9], [9.94, 4.07, 2.95], [4.53, 9.18, 1.02], [2.08, 9.98, 9.26], [8.92, 0.29, 7.97], [9.27, 2.12, 5.57], [5.12, 5.14, 8.42], [1.73, 5.19, 0.6], [0.64, 1.2, 0.58], [8.39, 8.79, 2.42], [3.96, 3.3, 6.71], [5.3, 2.13, 1.72], [0.77, 9.21, 3.99], [8.25, 3.19, 0.63], [0.48, 8.49, 6.98], [1.38, 1.68, 7.55], [3.01, 10.11, 6.53]], "N": [[5.17, 4.14, 5.54], [3.78, 3.08, 1.12], [2.03, 1.62, 9.4], [3.11, 8.67, 10.11], [6.4, 0.01, 5.51], [2.76, 4.78, 6.36], [4.85, 3.25, 8.37], [8.54, 4.57, 1.81], [6.75, 5.53, 7.39], [0.5, 2.95, 6.36], [5.72, 3.72, 2.69], [2.66, 3.18, 3.96], [1.48, 9.93, 7.5], [7.12, 0.65, 8.64], [9.28, 8.61, 8.29], [2.42, 9.87, 4.74], [6.0, 6.31, 2.31], [4.66, 8.96, 2.87], [0.54, 6.65, 0.42], [9.33, 9.91, 3.54], [7.96, 6.65, 10.0], [2.38, 4.62, 9.28], [1.63, 8.09, 2.74], [0.52, 5.32, 4.1], [4.13, 6.56, 7.73], [9.05, 1.6, 0.96], [3.11, 1.71, 6.39]], "O": [[3.22, 6.86, 4.45], [5.37, 5.32, 10.17], [0.72, 9.66, 0.23], [5.61, 8.15, 10.12], [4.59, 1.47, 3.65], [1.24, 7.08, 7.79], [9.05, 0.41, 6.15], [8.18, 7.67, 5.58], [6.56, 8.34, 7.81], [7.05, 8.76, 3.54], [7.86, 5.22, 4.55], [6.6, 2.48, 0.43], [0.34, 7.99, 5.25], [5.31, 0.51, 0.8], [9.59, 5.26, 8.16], [2.94, 5.66, 1.91], [5.55, 7.02, 5.24], [9.81, 1.76, 8.37], [8.07, 3.12, 6.48], [7.0, 1.02, 2.59], [8.0, 3.6, 9.08], [9.32, 2.59, 3.83], [4.33, 9.54, 7.61], [1.5, 1.28, 2.14], [9.0, 7.16, 2.74], [0.95, 3.89, 1.63], [7.88, 9.2, 0.76]]}}, "density": {"method": "The volume that VASP's r²SCAN+rVV10 gave after the learned potential's quench.", "known_error": "It was 4% from the measured density (root mean square) in 45 oxide glasses and dense films.", "g_per_cm3": 3.15}, "thermal_conductivity": {"method": "Calculated by the harmonic theory of Allen and Feldman, in r²SCAN+rVV10 without spin, by our plane-wave PAW DFT code. That relaxed the cell's atoms again at its volume, to 0.003 eV/Å, and found its force constants by perturbation theory, at 500 eV and Γ. They were interpolated to 4×4×4 wavevectors, with the long-ranged forces of the Born charges. A mode's diffusivity sums its couplings to the others by the heat flux, and we gave that sum's delta function a Gaussian's standard deviation of 1.7 meV, which is four spacings of the lower half of the modes. The modes have Bose–Einstein statistics, and the structure is frozen at every temperature. Anharmonicity, the long free paths of sound waves, any electrons' heat and a film's interfaces are left out.", "known_error": "It usually reads low, and it failed its check on films. For about 55 bulk oxide glasses at room temperature, it gave a median 0.8 of the measured value, and 0.65 to 1.1 for eight in ten. About a quarter of those were measured as diffusivities, which we multiplied by our own heat capacities. For 19 oxide and nitride films the median was 0.8 too, but that range was 0.5 to 1.6, and it predicted the changes between one laboratory's films no better than assuming none. In–Zn and In–Ga–Zn oxides read 0.45 to 0.75, and no oxide of Hf or Zr could be checked. Other temperatures are nearly unchecked, and the cold values can be much lower still, as Si₃N₄'s was at 100 K.", "cautions": ["Some of these results are doubtful; see the notes after them."], "at_300_k_w_per_m_k": 1.67, "along_x_y_and_z_at_300_k_w_per_m_k": [1.59, 1.71, 1.71], "by_temperature_w_per_m_k": {"100 K": 0.61, "150 K": 0.993, "200 K": 1.29, "250 K": 1.51, "300 K": 1.67, "400 K": 1.87, "500 K": 1.99, "600 K": 2.06}, "notes_on_the_results": {"cautions": ["In this cell, halving or doubling the Gaussian changes the value at 100 K by 21%."]}}, "dielectric_response": {"method": "Perturbation theory in r²SCAN+rVV10 by our DFT code, on a shifted 2×2×2 mesh, with the ions' part from the harmonic modes at Γ. One soft mode can dominate that part in a cell.", "known_error": "These weren't themselves checked against measurements. In 356 oxide cells both constants were a median 2% above those of a method in VASP, whose static constant erred by about 25% against measured oxides. That one was 1.6 to 1.8 times too high for five of nine films with much La or Zr, and only 0.4 to 0.6 of the four highest measured constants, those of Nb₂O₅, SrTa₂O₆, LaLuO₃ and a bismuth borate.", "electronic_dielectric_constant": 3.61, "static_dielectric_constant": 8.91, "mean_born_charges_e": {"Al": 2.67, "N": -2.35, "O": -2.1}}, "run_times": ["r²SCAN+rVV10 relaxation, perturbation theory with a field and Allen–Feldman sums in our DFT code (99 atoms): 338 s on 16 vCPUs (AMD EPYC)."]}